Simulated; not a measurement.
{"formula": "NH4FeBr3", "space_group": "P1", "property": "surface energy and band edges", "of": {"face": "(0 0 1)", "terminations": ["H, with H at 0.14 Å and N at 0.59 Å beneath it as cut", "H, with NH at 0.90 Å beneath it as cut"]}, "method": {"name": "r²SCAN+U+rVV10 (U = 2.5 eV on Fe) on a slab", "program": "dft"}, "notes": ["The slab's two sides differ, so its energy and stress are their means, and any pair of numbers is in the order of the terminations.", "With a U, the d or f electrons at a face may have several states, and no other was sought.", "The slab is bare and stoichiometric. A learned potential (PET-OMat) chose its cut.", "The remaining notes are on the crystal's structure and ground state.", "In our tests on five chlorides and bromides, the gap in r²SCAN with a U was up to 1.5 eV too narrow.", "r²SCAN+U+rVV10 can choose the wrong magnetic order, or give one to a crystal that really has none.", "With a U, an order of the d orbitals can distort a crystal far more than it really does."], "caution": "Some of these results are doubtful; see the notes after them.", "values": {"mean_surface_energy_J_per_m2": null, "ionisation_energy_eV": null, "electron_affinity_eV": null}, "structure": {"cell": {"a": 6.373, "b": 7.269, "c": 7.359, "alpha": 60.9, "beta": 85.46, "gamma": 83.7}, "sites": [["N", "1a", 0, 0, 0], ["N", "1a", 0.4675, 0.6527, 0.7014], ["H", "1a", 0.0056, 0.1304, 0.8542], ["H", "1a", 0.1313, 0.9839, 0.0795], ["H", "1a", 0.3206, 0.6157, 0.7711], ["H", "1a", 0.4704, 0.6623, 0.5568], ["H", "1a", 0.4975, 0.796, 0.6871], ["H", "1a", 0.5767, 0.5361, 0.7935], ["H", "1a", 0.868, 0.0213, 0.0796], ["H", "1a", 0.9936, 0.8648, 0.9881], ["Fe", "1a", 0.2465, 0.326, 0.3556], ["Fe", "1a", 0.7477, 0.3227, 0.3572], ["Br", "1a", 0.0045, 0.5195, 0.0212], ["Br", "1a", 0.0393, 0.0006, 0.4798], ["Br", "1a", 0.4572, 0.6535, 0.226], ["Br", "1a", 0.4917, 0.1315, 0.684], ["Br", "1a", 0.5459, 0.185, 0.1629], ["Br", "1a", 0.9493, 0.4705, 0.5417]], "relaxed_in": "r²SCAN+U+rVV10 (U = 2.5 eV on Fe)", "starting_structure": "a calculated one from the Materials Project", "slab": {"atoms": 72, "thickness_A": 25.7, "surface_cell": {"a": 6.37, "b": 7.27, "gamma": 96.3}}}, "ground_state": {"method": "r²SCAN+U+rVV10", "program": "dft", "energy_above_hull_meV_per_atom": 5, "magnetic_order": "antiferromagnetic"}, "notes_on_the_results": {"notes": ["Those differ slightly, which adds to the error of any difference between the runs, and can by itself fail a check.", "As cut, the slab has an electric field inside, from a polar cut or from charge that passes between its sides, and it wasn't relaxed. Another termination of this face needn't have one. Such a field tilts a slab's levels, and makes its energy depend on its thickness. So its figures are unreliable, and none is given as a value.", "The cut breaks only long contacts and hydrogen bonds, 2.2 H–Br (2.44 Å) and 2.2 H···Br (2.53 Å) per nm², for the two new faces together.", "The remaining notes are on the crystal's structure and ground state.", "The crystal's relaxation began in space group P6_3 with 18 atoms in the primitive cell, and didn't keep that symmetry."], "on_the_method": {"known_error": "None applies, since it gives no value."}}, "run_times": {"this_property": ["The learned potential PET-OMat, first guess at the structure, which DFT may not use (36 atoms): 14 s on 4 vCPUs (Intel Xeon).", "The learned potential PET-OMat, screening and relaxations of candidate slabs, 9 runs: from 10 s (at most 96 atoms) to 29 min (at most 200 atoms, 8 faces) on 16 vCPUs (AMD EPYC), summing to 80 min.", "r²SCAN+U+rVV10 single point, with its SCF unconverged, 3 runs (180 atoms, spin-polarised, cell with vacuum): from 45 min (6 k-points) to 2.6 h (24 k-points) on 32 vCPUs (Intel Xeon), summing to 4.6 h.", "r²SCAN+U+rVV10 single point, 2 runs (180 atoms, 6 k-points, spin-polarised, cell with vacuum): 2.4 to 2.9 h each on 32 vCPUs.", "r²SCAN+U+rVV10 single point, 14 runs (spin-polarised): from 25 s (36 atoms, 24 k-points) to 38 min (180 atoms, 6 k-points, cell with vacuum) on 16 vCPUs, summing to 2.5 h.", "r²SCAN+U+rVV10 single point (180 atoms, 24 k-points, spin-polarised, cell with vacuum): 49 min on 32 vCPUs (Intel Xeon).", "r²SCAN+U+rVV10 single point, out of memory, 2 runs (180 atoms, 24 k-points, spin-polarised, cell with vacuum): 20 to 22 s each on 32 vCPUs.", "r²SCAN+U+rVV10 single point with band energies, 2 runs (36 atoms, bands at 1 k-point, spin-polarised): 25 s (12 k-points) and 34 s (18 k-points) on 16 vCPUs (Intel Xeon).", "HSE06 single point with band energies (36 atoms, 12 k-points, bands at 1 k-point, spin-polarised): 1.9 min on 16 vCPUs (Intel Xeon).", "Together these used 403 vCPU-hours.", "These runs were for 10 cuts of its faces together."]}}